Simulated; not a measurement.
{"formula": "Au5GeSb4", "space_group": "I4/mmm", "property": "Bader charges", "method": {"name": "r²SCAN, with Bader's analysis of the density", "program": "our DFT code", "known_error": "In our tests on over 100 crystals, our DFT code's and VASP's mean charges of an element differed by 0.01 e in the median, and by about 0.3 e at most, in perchlorates, where our DFT code's match a calculation with all the electrons."}, "notes": ["A Bader charge is not an oxidation state: in a salt it's usually smaller, and in an alloy it also counts how the atoms share the space.", "Our own script averages the atoms' charges, and gives any maximum of the density on a bond between two like atoms of a non-metal or metalloid to those atoms.", "Electrons between the atoms, as in an electride, count as an atom's unless the density has a maximum there.", "The values leave out spin–orbit coupling."], "structure": {"cell": {"a": 3.998, "c": 28.167}, "sites": [["Au", "2a", 0, 0, 0], ["Au", "4e", 0, 0, 0.1997], ["Au", "4e", 0, 0, 0.404], ["Ge", "2b", 0, 0, 0.5], ["Sb", "4e", 0, 0, 0.098], ["Sb", "4e", 0, 0, 0.3003]], "relaxed_in": "r²SCAN", "starting_structure": "a calculated one from the Alexandria database"}, "values": {"mean_charges_e": {"Au": -0.56, "Ge": 0.48, "Sb": 0.58}, "mean_basin_volumes_Å3": {"Au": 23.7, "Ge": 18.0, "Sb": 22.1}}, "ground_state": {"method": "r²SCAN", "program": "our DFT code", "energy_above_hull_meV_per_atom": 69, "magnetic_order": "none"}, "notes_on_the_results": {"notes": ["The remaining notes are on the crystal's structure and ground state.", "The crystal's relaxation began in space group C2/m with 10 atoms in the primitive cell, and ended within 0.03 Å of the higher symmetry of space group I4/mmm."]}, "run_times": {"this_property": ["Our DFT code, r²SCAN single point with Bader charges (10 atoms, 405 k-points): 17 s on 16 vCPUs (AMD EPYC)."]}}